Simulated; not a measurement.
{"material": "Two layers of SnS₂, antiparallel, in a vertical field", "series": ["Two layers of SnS₂, antiparallel: the vertical field changes"], "method": "Plane-wave PAW DFT in VASP, for free-standing layers, in r²SCAN+rVV10, rev-vdW-DF2 and LDA at 380 eV and 12×12 k-points. Each method's structures were relaxed with no field or carriers, and their atoms are held, so only the electrons respond. A uniform field is applied across the layers, with a dipole correction. The stated field is the one in the vacuum, which is D/ε₀, and is positive upward. HSE06 gives single points on the r²SCAN+rVV10 structures, at 350 eV and 9×9 k-points. Levels are generalised Kohn–Sham ones, on the mesh and the lines of symmetry, or for HSE06 on its mesh and at the main method's edges and valleys. There is no spin or spin–orbit coupling. Each layer's type of structure is assumed, and it may never have been made in that form. The FFT grids are set by hand, so that compared runs share them, and VASP warns wherever one is under its accurate size.", "definitions": "A stacking's letters are its planes' sites from the bottom, with capitals for the anions and a space between layers. Two layers are parallel if the sites run the same way from the first plane of each to its second. In the eclipsed stacking the facing anions lie over each other, and the hollow ones are a third and two thirds of the cell's long diagonal from it. The bridge lies midway between the hollows. The second hollow is the first's mirror image, and so has these gaps and energies, and the opposite steps, at the opposite fields. The potential's step is the electrostatic potential in the vacuum above less that below, and so is positive where the dipole points up. Here the applied field's own drop is taken out, so the step has the layers' own dipole and the induced one. The screened thickness is the step's slope against the field, which for a uniform slab is its thickness times 1 − 1/ε. A gap is null where it wasn't calculated, or where the vacuum's own levels come near the conduction edge. Each list runs over the stated points.", "known_errors": ["The response to a field wasn't checked against measurements. With no field, r²SCAN+rVV10's steps are 10% off measured ones in bilayers and 20% in thicker stacks, for BN and dichalcogenides. It puts MoS₂'s above those of WS₂, MoSe₂ and WSe₂, where the one study of all four puts it lowest.", "With the atoms held, the lattice's own response is missing.", "Band edges and gaps weren't checked against measurements. These methods' gaps, HSE06's included, are usually under a free layer's quasiparticle gap."], "fields_V_per_nm": [-2, -1, -0.4, 0, 0.4, 1, 2], "first hollow (AbC AcB)": {"potential's_step_mV": {"r²SCAN+rVV10": [-1895.8, -944.1, -373.5, 7.2, 387.8, 958.5, 1910.3], "LDA": [-1927.7, -950.6, -364.5, 26.3, 417.2, 1003.3, 1980.4], "HSE06": [-1876.3, null, null, 5.6, null, null, 1887.7]}, "screened_thickness_A": {"r²SCAN+rVV10": 9.52, "LDA": 9.77, "HSE06": 9.41}, "gap_eV": {"r²SCAN+rVV10": [1.665, 1.766, 1.812, 1.828, 1.826, 1.796, 1.708], "LDA": [1.219, 1.27, 1.293, 1.303, 1.309, 1.309, 1.288], "HSE06": [2.163, null, null, 2.334, null, null, 2.197]}}, "energies_meV_per_cell": {"the bridge over the first hollow (AbC AcB)": {"r²SCAN+rVV10": [16.31, 16.36, 16.39, 16.4, 16.42, 16.45, 16.49], "LDA": [21.76, 21.95, 22.05, 22.12, 22.19, 22.28, 22.42]}}, "r²SCAN+rVV10_structure_of_the_first_hollow": {"cell_A": [[3.1655, -1.8276, 0.0], [3.1655, 1.8276, 0.0], [0.0, 0.0, 24.0]], "fractional_positions": {"S": "0.0000 0.0000 0.3139; 0.6667 0.6667 0.4362; 0.0000 0.0000 0.5638; 0.3333 0.3333 0.6861", "Sn": "0.3333 0.3333 0.3750; 0.6667 0.6667 0.6250"}}, "run_times": ["r²SCAN+rVV10 relaxation in VASP, 3 runs (3 to 6 atoms): 62 to 263 s each on 8 vCPUs (AMD EPYC).", "r²SCAN+rVV10 relaxation in VASP (6 atoms): 560 s on 16 vCPUs (AMD EPYC).", "r²SCAN+rVV10 single point and bands in a field in VASP, 6 runs (6 atoms): 109 to 229 s each on 16 vCPUs (AMD EPYC).", "r²SCAN+rVV10 single point and bands in VASP (6 atoms): 90 s on 16 vCPUs (AMD EPYC).", "r²SCAN+rVV10 single point and bands in a field in VASP, 6 runs (6 atoms): 100 to 211 s each on 32 vCPUs (AMD EPYC, Intel Xeon).", "r²SCAN+rVV10 single point and bands in VASP (6 atoms): 136 s on 32 vCPUs (AMD EPYC).", "rev-vdW-DF2 relaxation in VASP, 3 runs (3 to 6 atoms): 92 to 231 s each on 8 vCPUs (AMD EPYC).", "rev-vdW-DF2 single point and bands in a field in VASP, 6 runs (6 atoms): 98 to 118 s each on 8 vCPUs (AMD EPYC, Intel Xeon).", "rev-vdW-DF2 single point and bands in VASP (6 atoms): 147 s on 8 vCPUs (AMD EPYC).", "rev-vdW-DF2 single point and bands in a field in VASP, 6 runs (6 atoms): 83 to 181 s each on 16 vCPUs (AMD EPYC, Intel Xeon).", "rev-vdW-DF2 single point and bands in VASP (6 atoms): 106 s on 16 vCPUs (AMD EPYC).", "LDA relaxation in VASP, 3 runs (3 to 6 atoms): 32 to 230 s each on 8 vCPUs (AMD EPYC, Intel Xeon).", "LDA single point and bands in a field in VASP, 6 runs (6 atoms): 71 to 117 s each on 8 vCPUs (AMD EPYC, Intel Xeon).", "LDA single point and bands in VASP (6 atoms): 110 s on 8 vCPUs (AMD EPYC).", "LDA single point and bands in a field in VASP, 6 runs (6 atoms): 81 to 142 s each on 16 vCPUs (AMD EPYC, Intel Xeon).", "LDA single point and bands in VASP (6 atoms): 122 s on 16 vCPUs (AMD EPYC).", "HSE06-D3(BJ) single point in VASP, 3 runs (6 atoms): 518 to 692 s each on 32 vCPUs (AMD EPYC)."]}